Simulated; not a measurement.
{"formula": "Ag5InGa2", "space_group": "Immm", "property": "relaxed structure and formation energy", "method": {"name": "r²SCAN", "program": "dft", "known_error": "On alloys and other crystals with few anions or none in our tests, it missed measured formation enthalpies by 0.05 eV per atom and volumes by 1.5% on average. Its competing phases and elements may have used any of our builds. Put on one zero, their energies agreed within 0.13 meV per atom in nine of ten, but about one magnetic run in fifty ended in another state."}, "notes": ["A learned potential took the relaxation's first steps, and DFT finished it. No distortion of lower symmetry was looked for, except any that an order of spins or orbitals brings, so the crystal may be unstable against one.", "The hull is built from a list of measured and predicted phases of these elements, in the same method. Most of those were relaxed by a learned potential and then loosely by DFT, which in a few left the potential's cell as it was.", "In our tests the cohesive energies of 22 transition metals missed by 0.4 eV per atom on average, and a compound carries its elements' errors in proportion.", "The states at the Fermi level are averaged over about 0.1 eV.", "A label such as Ag1 counts that element's sites, in the structure's order.", "The formation energy is relative to fcc Ag, tetragonal In and α-Ga.", "Our list of phases has no other structure of this formula, so none was compared."], "values": {"formation_energy_eV_per_atom": 0.024, "energy_above_hull_meV_per_atom": 56, "cohesive_energy_eV_per_atom": 2.78, "band_gap_eV": 0.0, "states_at_fermi_level_per_eV_per_atom": 0.29, "unenhanced_sommerfeld_coefficient_mJ_per_K2_per_mol_of_atoms": 0.68, "density_g_per_cm3": 9.21, "volume_Å3_per_atom": 17.89, "magnetic_order": "none", "dimensions_of_bonding": 3, "is_polar": false, "nearest_neighbours_Å": {"Ag–Ga": 2.65, "In–In": 2.97}, "neighbours": {"Ag1": "2 Ga at 2.65 Å (180° apart) and 10 Ag (8 at 2.94 and 2 at 2.97 Å) [cuboctahedron]", "Ag2": "3 Ga (1 at 2.69 and 2 at 2.83 Å), 7 Ag at 2.90 to 2.98 Å and 2 In at 3.11 Å [anticuboctahedron]", "In": "2 In at 2.97 Å, 8 Ag at 3.11 Å and 4 Ga at 3.18 Å", "Ga": "7 Ag (1 at 2.65, 2 at 2.69 and 4 at 2.83 Å), 2 Ga at 2.97 Å and 2 In at 3.18 Å"}, "lowest_mixture_of_other_formulas": [{"formula": "Ag3In", "space_group": "Pmmn", "share_of_atoms": 0.5, "formation_energy_eV_per_atom": -0.054, "structure_is_by_analogy": true}, {"formula": "Ag3Ga", "space_group": "R3", "share_of_atoms": 0.333, "formation_energy_eV_per_atom": -0.014, "structure_is_by_analogy": true}, {"formula": "Ga", "share_of_atoms": 0.167}], "energy_above_that_mixture_meV_per_atom": 56}, "structure": {"cell": {"a": 2.97, "b": 8.818, "c": 10.928}, "sites": [["Ag", "2a", 0, 0, 0], ["Ag", "8l", 0, 0.2629, 0.3675], ["In", "2d", 0.5, 0, 0.5], ["Ga", "4i", 0, 0, 0.2429]], "relaxed_in": "r²SCAN", "before_relaxation": {"source": "a calculated one from the Alexandria database", "space_group": "Immm", "cell": {"a": 3.019, "b": 8.82, "c": 11.128}, "sites": [["Ag", "2a", 0, 0, 0], ["Ag", "8l", 0, 0.2629, 0.3676], ["In", "2d", 0.5, 0, 0.5], ["Ga", "4i", 0, 0, 0.2426]]}}, "notes_on_the_results": {"notes": ["No lower state came from starting with parallel spins."]}, "run_times": {"relaxation_and_ground_state": ["The learned potential PET-MAD, first guess at the structure, which DFT may not use (8 atoms): 12 s on 4 vCPUs (AMD EPYC).", "r²SCAN single point, 5 runs (8 atoms): from 11 s (216 k-points, spin-polarised, light settings) to 23 s (576 k-points) on 4 vCPUs, summing to 80 s.", "r²SCAN relaxation, 2 runs (8 atoms): 9 s (324 k-points, 4 steps) and 13 s (576 k-points, 5 steps) on 16 vCPUs (AMD EPYC).", "r²SCAN single point with band energies (8 atoms, 375 k-points, bands at 259 k-points): 11 s on 16 vCPUs (AMD EPYC).", "Together these used 15 vCPU-minutes."]}}